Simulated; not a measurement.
{"formula": "KSb2(PO4)(SO4)2", "space_group": "P-1", "property": "electronic permittivity and Born charges", "method": {"name": "HSE06 perturbation theory, with the ions held, on the structure from r²SCAN", "program": "dft", "known_error": "In our tests of HSE06 on 19 crystals without moments, the electronic permittivity was typically 2% from the measured one, and at worst 35% too low."}, "notes": ["The indices and the reflectance, at normal incidence, hold well below the gap and above the vibrations, and the polarisability is by Clausius and Mossotti's relation. A single permittivity is a mean over directions, and the single index and the reflectance follow from the mean electronic permittivity. The principal indices are listed lowest first, and the birefringence is their spread.", "Tensors have x along a and y in the plane of a and b, and a Born tensor is that of the atom at its site's listed position, with a row for each direction of the field. An element's sites are numbered in the structure's order.", "The structure's stability wasn't tested in HSE06.", "The values leave out spin–orbit coupling.", "The remaining notes are on the crystal's structure and ground state.", "The gap in r²SCAN is typically 20 to 30% too narrow, by our tests."], "values": {"electronic_permittivity": 2.93, "refractive_index": 1.71, "principal_refractive_indices": [1.648, 1.716, 1.767], "birefringence": 0.119, "reflectance_below_the_gap": 0.069, "electronic_polarisability_Å3_per_formula_unit": 24.0, "electronic_permittivity_tensor": [[3.12, 0, 0.02], [0, 2.72, 0.03], [0.02, 0.03, 2.94]], "born_charges_e": [{"site": "K", "mean": 1.3, "tensor": [[1.16, -0.01, -0.01], [-0.02, 1.34, 0.09], [-0.01, 0.13, 1.4]]}, {"site": "Sb1", "mean": 4.15, "tensor": [[4.33, 0.14, -0.05], [0.03, 4.35, 0.3], [0, 0.6, 3.76]]}, {"site": "Sb2", "mean": 4.35, "tensor": [[5.1, 0.25, 0.08], [-0.27, 3.06, 0.04], [0.06, -0.09, 4.88]]}, {"site": "P", "mean": 4.24, "tensor": [[4.57, -0.12, 0.25], [0.11, 4.17, -0.14], [-0.16, -0.67, 4.0]]}, {"site": "S1", "mean": 3.86, "tensor": [[4.28, -0.85, -0.34], [0.78, 3.82, -0.27], [0.31, 1.03, 3.49]]}, {"site": "S2", "mean": 3.64, "tensor": [[4.59, 0.3, 0.18], [0.08, 2.5, 0.09], [-0.04, -0.9, 3.82]]}, {"site": "O1", "mean": -1.84, "tensor": [[-2.93, -0.11, 1.1], [-0.08, -1.04, -0.09], [1.01, -0.05, -1.54]]}, {"site": "O2", "mean": -2.03, "tensor": [[-2.82, 1.29, -0.74], [1.19, -1.82, 0.4], [-0.64, 0.52, -1.46]]}, {"site": "O3", "mean": -1.82, "tensor": [[-2.9, -0.25, -0.91], [-0.54, -0.92, -0.16], [-0.79, -0.33, -1.65]]}, {"site": "O4", "mean": -2.03, "tensor": [[-1.18, 0.29, -0.23], [0.12, -2.22, 1.35], [-0.01, 1.47, -2.7]]}, {"site": "O5", "mean": -1.78, "tensor": [[-1.98, 0.12, -0.08], [-0.14, -1.13, 0.34], [-0.24, 0.19, -2.22]]}, {"site": "O6", "mean": -1.4, "tensor": [[-1.4, -0.16, -0.24], [0.01, -1.52, -0.08], [-0.18, 0.18, -1.28]]}, {"site": "O7", "mean": -1.89, "tensor": [[-1.01, -0.07, -0.05], [0, -2.66, -1.27], [0.02, -1.21, -1.99]]}, {"site": "O8", "mean": -1.42, "tensor": [[-1.15, -0.06, 0.07], [-0.01, -0.92, -0.12], [0.13, 0, -2.19]]}, {"site": "O9", "mean": -1.69, "tensor": [[-1.06, -0.29, 0.15], [-0.6, -2.64, -0.32], [-0.11, -0.62, -1.39]]}, {"site": "O10", "mean": -1.87, "tensor": [[-2.28, 0.74, 1.29], [0.51, -1.44, -0.49], [1.13, -0.72, -1.9]]}, {"site": "O11", "mean": -1.81, "tensor": [[-2.56, -0.02, -1.14], [0, -1.2, -0.09], [-1.1, -0.06, -1.67]]}, {"site": "O12", "mean": -1.96, "tensor": [[-2.77, -1.22, 0.64], [-1.15, -1.74, 0.39], [0.61, 0.52, -1.37]]}]}, "structure": {"cell": {"a": 5.175, "b": 7.951, "c": 12.629, "alpha": 82.52, "beta": 87.62, "gamma": 86.72}, "sites": [["K", "2i", 0.2266, 0.3402, 0.1492], ["Sb", "2i", 0.2799, 0.2332, 0.4622], ["Sb", "2i", 0.3121, 0.1968, 0.8324], ["P", "2i", 0.2336, 0.5347, 0.6429], ["S", "2i", 0.2027, 0.8882, 0.3399], ["S", "2i", 0.2395, 0.7791, 0.0188], ["O", "2i", -0.0018, 0.6904, 0.0577], ["O", "2i", 0.0137, 0.3478, 0.36], ["O", "2i", 0.0715, 0.1074, 0.6877], ["O", "2i", 0.2102, 0.4263, 0.7529], ["O", "2i", 0.2224, 0.8321, 0.4557], ["O", "2i", 0.243, 0.9445, 0.0569], ["O", "2i", 0.2493, 0.4357, 0.5476], ["O", "2i", 0.2708, 0.7799, 0.9042], ["O", "2i", 0.3135, 0.0559, 0.3112], ["O", "2i", 0.3543, 0.7611, 0.2803], ["O", "2i", 0.4643, 0.667, 0.072], ["O", "2i", 0.475, 0.6385, 0.6444]], "relaxed_in": "r²SCAN", "starting_structure": "a calculated one from the Materials Project"}, "ground_state": {"method": "r²SCAN", "program": "dft", "energy_above_hull_meV_per_atom": 0, "magnetic_order": "none"}, "run_times": {"this_property": ["HSE06 single point (36 atoms, 6 k-points): 22 s on 16 vCPUs (Intel Xeon).", "HSE06 DFPT permittivity and Born charges with their ground state (36 atoms, 6 k-points, further k-points of its own for the field's response): 3.4 min on 16 vCPUs (Intel Xeon).", "Together these used 60 vCPU-minutes."]}}